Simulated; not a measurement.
{"formula": "Ti2TaO6", "space_group": "C2/m", "property": "magnetic ground state among collinear orders", "method": {"name": "r²SCAN+U (U = 1.4 eV on Ti)", "program": "dft", "known_error": "On oxides and halides with a U in our tests, it told rightly whether a magnet has a net moment or is an antiferromagnet in 158 of 184, missed measured ordered moments by 0.3 μB on average, and gave an order to 10 of 11 that really have none. Its competing phases and elements may have used one too. Put on one zero, their energies agreed within 0.13 meV per atom in nine of ten, but about one magnetic run in fifty ended in another state."}, "notes": ["The moments are spins alone, and a site's is that within a sphere whose radius is about 0.4 of its atom's shortest bond.", "The values with spin–orbit coupling rest on a further run, with no atom moved and the spins started along c. All the others leave it out.", "A U can give moments to a compound with one d electron that really has none, as it does the metal SrVO₃, and VO₂, whose ions really pair."], "caution": "Some of these results are doubtful; see the notes after them.", "structure": {"cell": {"a": 5.006, "b": 8.608, "c": 4.472, "beta": 91.35}, "sites": [["Ti", "4g", 0, 0.3413, 0], ["Ta", "2c", 0, 0, 0.5], ["O", "4i", 0.327, 0, 0.2528], ["O", "8j", 0.165, 0.1639, 0.7612]], "relaxed_in": "r²SCAN+U (U = 1.4 eV on Ti)", "starting_structure": "a calculated one, made by putting other elements into a structure from the Materials Project or the Crystallography Open Database and relaxing it with the learned potential PET-OMat"}, "values": {"magnetic_order": "antiferromagnetic", "kind_of_order_is_decided_in_this_method": true, "net_moment_μB_per_formula_unit": 0.0, "site_moments_μB": {"Ti": [0.34, -0.34]}, "with_spin_orbit": {"sizes_of_spin_moments_μB": {"Ti": 0.34}}, "without_it_on_the_same_k_points": {"sizes_of_spin_moments_μB": {"Ti": 0.34}}, "list_of_orders": [{"order": "the ground state's order (spins opposed in none of the Ti–Ti pairs at 2.73 Å, all at 2.96 Å, all at 4.47 Å and none at 5.31 Å)", "energy_meV_per_magnetic_atom": -1.8}, {"order": "spins opposed in none of the Ti–Ti pairs at 2.73 Å, half at 2.96 Å, none at 4.47 Å and half at 5.31 Å", "energy_meV_per_magnetic_atom": -1.5}, {"order": "spins opposed in none of the Ti–Ti pairs at 2.73 Å, half at 2.96 Å, half at 4.47 Å and all at 5.31 Å", "energy_meV_per_magnetic_atom": -0.8}, {"order": "spins opposed in none of the Ti–Ti pairs at 2.73 Å, none at 2.96 Å, all at 4.47 Å and all at 5.31 Å", "energy_meV_per_magnetic_atom": -0.8}, {"order": "parallel spins", "energy_meV_per_magnetic_atom": 0}, {"order": "spins opposed in all of the Ti–Ti pairs at 2.73 Å, none at 2.96 Å, all at 4.47 Å and all at 5.31 Å (0.2 μB on Ti)", "energy_meV_per_magnetic_atom": 153}]}, "ground_state": {"method": "r²SCAN+U", "program": "dft", "energy_above_hull_meV_per_atom": 48}, "notes_on_the_results": {"notes": ["By their coarse meshes of k-points, the list's energies can be several meV off.", "The crystal's relaxation began in space group P-31m with 9 atoms in the primitive cell, and didn't keep that symmetry.", "Another structure of this formula, one built by analogy with a form of TaV₂O₆, in space group P4_2/mnm, lies 36 meV per atom below the crystal.", "Spins are parallel out to 2.73 Å, and opposed in all of the Ti–Ti pairs at 2.96 Å.", "This is the lowest state found from 16 collinear starts. The list's distances and energies, per Ti, are from rougher runs with fewer k-points, on the structure relaxed from parallel spins. With the full k-points, and relaxed only where that promised a gain, this state lies 1.9 meV per Ti below parallel spins. Relaxing this order promised next to no gain, so its structure is the one to which the parallel start relaxed. The list leaves out further states, from −0.2 up. In the list, the state at +153 is a metal.", "A run that starts from free atoms' orbitals, with high parallel spins, ends instead in a metal. That lies 8 meV per atom above the lowest state that a search of the orbitals finds, with both on a starting guess that a learned potential had relaxed and DFT hadn't."]}}